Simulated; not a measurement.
{"formula": "Co2SiO4", "space_group": "Pnma", "property": "relaxed structure and ground state", "method": {"name": "r²SCANh", "program": "dft", "in_general": "The crystal is relaxed with density functional theory in a plane-wave PAW code, using r²SCANh, a hybrid of r²SCAN with a tenth of exact exchange, with spin. DFT starts from a learned potential's guess (PET-MAD or PET-OMat) where that lies near the starting structure, and from the starting structure too where the guess goes far. A few collinear magnetic orders are tried wherever a moment survives, and the relaxation keeps the starting symmetry unless such an order lowers it. All this is at 0 K, for perfectly ordered crystals, without zero-point energy, spin–orbit coupling, a Hubbard U or long-range dispersion forces. Here r²SCAN relaxes each crystal first and searches its magnetic orders. r²SCANh then relaxes it again on a coarser k-mesh, and its energy is corrected to the usual mesh by the change that r²SCAN shows between the two. That leaves an error of about 2 meV per atom in an insulator, and up to 20 in a metal. Where both functionals give a crystal no moments and a gap of over 0.15 eV, and r²SCAN shows that the coarser mesh displaces its structure, that is corrected in the same way.", "caveats": ["The hcp Co that was compared keeps the crystal's symmetry. In our tests in HSE06, a state of its d orbitals with lower symmetry lay up to 0.11 eV per atom below that, though still above fcc Co."]}, "notes": ["The hcp Co that was compared keeps the crystal's symmetry. In our tests in HSE06, a state of its d orbitals with lower symmetry lay up to 0.11 eV per atom below that, though still above fcc Co."], "values": {"volume_Å3_per_atom": 10.43, "density_g_per_cm3": 4.77, "formation_energy_eV_per_atom": -2.126, "band_gap_eV": 2.98, "least_direct_gap_eV": 3.08, "magnetic_order": "ferrimagnetic", "net_spin_moment_μB_per_formula_unit": 1.5, "largest_atomic_spin_moment_μB": 2.62}, "structure": {"cell": {"a": 10.224, "b": 5.983, "c": 4.774}, "sites": [["Co", "4a", 0, 0, 0], ["Co", "4c", 0.2249, 0.25, 0.4923], ["Si", "4c", 0.4055, 0.25, 0.9273], ["O", "4c", 0.0527, 0.25, 0.7146], ["O", "4c", 0.4079, 0.25, 0.2666], ["O", "8d", 0.1635, 0.533, 0.2806]], "relaxed_in": "r²SCANh", "starting_structure": "a measured one from the Crystallography Open Database", "before_relaxation": {"space_group": "Pnma", "cell": {"a": 10.3, "b": 6.003, "c": 4.782}, "sites": [["Co", "4a", 0, 0, 0], ["Co", "4c", 0.2235, 0.25, 0.4914], ["Si", "4c", 0.4051, 0.25, 0.9282], ["O", "4c", 0.0513, 0.25, 0.7156], ["O", "4c", 0.408, 0.25, 0.2671], ["O", "8d", 0.1642, 0.5336, 0.2817]]}}, "measured": ["Measured at 300 K: a = 10.300 Å, b = 6.003 Å and c = 4.782 Å (Sazonov et al., Acta Crystallographica B, 2008; COD 2104226). The relaxed volume is 1.2% smaller. In the measured cell, the relaxed fractional coordinates put every atom within 0.02 Å of its measured place."], "notes_on_the_results": {"notes": ["Relaxed Co₂SiO₄: space group Pnma, 28 atoms in the primitive cell, 10.43 Å³ per atom, 4.77 g/cm³", "Neighbours: Co1 has 6 O (4 at 2.09 and 2 at 2.15 Å) [CoO₆ octahedron, angles 74 to 106°]. Co2 has 6 O at 2.06 to 2.21 Å [CoO₆ octahedron, angles 72 to 110°]. Si has 4 O (1 at 1.62, 2 at 1.64 and 1 at 1.65 Å) [SiO₄ tetrahedron, angles 103 to 116°]. O1 has 1 Si at 1.65 Å and 3 Co (1 at 2.06 and 2 at 2.09 Å). O2 has 1 Si at 1.62 Å and 3 Co (2 at 2.09 and 1 at 2.16 Å). O3 has 1 Si at 1.64 Å and 3 Co (1 at 2.07, 1 at 2.15 and 1 at 2.21 Å). The shortest Co–Si distance is 2.71 Å, Co–Co 2.99 Å and Si–Si 3.63 Å.", "Formation energy: −2.126 eV per atom, from ferromagnetic fcc Co (space group Fm-3m; r²SCANh puts this form 136 meV per atom lower than hcp Co), Si (space group Fd-3m) and O₂ molecules.", "Magnetism: ferrimagnetic, with a net moment of 1.50 μB per formula unit (μ₀M = 0.239 T). Spins are opposed in half of the Co1–Co1 pairs at 2.99 Å and in 1/4 of the Co1–Co2 pairs at 3.19 Å. The moments within atomic spheres, whose radii are about 0.4 of each atom's shortest bond and so grow with it, are Co1 2.61 and −2.60; Co2 ±2.62; O1 0.04; O2 0.10 and −0.03; O3 0.04 and −0.03 μB. r²SCAN searched the magnetic orders from 39 collinear starts, and its best with opposed spins was then relaxed in r²SCANh, as were parallel spins. In r²SCANh it lies 6.7 meV per Co below them. In r²SCAN itself, the best order with opposed spins lies 10.0 meV per Co below parallel spins.", "This order strains the crystal by up to 0.3% and shifts atoms by up to 0.01 Å, which is averaged out in the structure above. Before that averaging, Co2 has 6 O at 2.06 to 2.22 Å.", "r²SCAN had relaxed the crystal to 10.44 Å³ per atom.", "Band gap (r²SCANh): 2.98 eV, from the top of the valence bands at Γ in the majority spin to the bottom of the conduction bands at Γ in the other. The least direct gap within one spin is 3.08 eV, at Γ. On this structure r²SCAN's gap is 1.21 eV, from a point near k = (0.13, 0.35, 0.09) to Γ, and its least direct gap within one spin is 1.30 eV. Here k is in the reciprocal axes of the conventional cell."]}, "run_times": {"this_calculation": ["The learned potential PET-OMat, first guess at the structure, which DFT may not use (28 atoms): 12 s on 4 vCPUs (Intel Xeon).", "r²SCAN single point, 22 runs (28 atoms): from 16 s (24 k-points, light settings) to 62 s (24 k-points, spin-polarised, light settings) on 4 vCPUs, summing to 14 min.", "r²SCAN single point, 28 runs (spin-polarised): from 7 s (28 atoms, 24 k-points, light settings) to 92 s (56 atoms, 72 k-points) on 16 vCPUs, summing to 10 min.", "r²SCAN relaxation, 11 runs (spin-polarised): from 19 s (28 atoms, 64 k-points, 2 steps) to 2.4 min (28 atoms, 144 k-points, 2 steps) on 16 vCPUs, summing to 8.4 min.", "r²SCAN single point, 3 runs (28 atoms, 24 k-points, spin-polarised, light settings): 1.9 to 5.9 min each on 4 vCPUs (Intel Xeon), summing to 10 min.", "r²SCANh single point, 2 runs (28 atoms, 16 k-points, spin-polarised): 78 to 89 s each on 16 vCPUs.", "PBEsol+U single point, 4 runs (28 atoms, spin-polarised): from 13 s (8 k-points) to 27 s (12 k-points) on 4 vCPUs, summing to 81 s.", "PBEsol+U search for the lowest filling of the orbitals, 2 runs (28 atoms, spin-polarised, light settings): 3.7 min (12 k-points) and 6.8 min (8 k-points) on 4 vCPUs (AMD EPYC).", "r²SCANh single point, 2 runs (28 atoms, 16 k-points, spin-polarised): 6.8 to 17 min each on 16 vCPUs.", "r²SCANh relaxation, 2 runs (28 atoms, 16 k-points, spin-polarised, 4 steps): 2.1 to 2.6 min each on 16 vCPUs.", "r²SCAN single point with band energies, 2 runs (28 atoms, 128 k-points, spin-polarised): 36 s (bands at 31 k-points) and 81 s (bands at 140 k-points) on 16 vCPUs.", "r²SCANh single point with band energies (28 atoms, 24 k-points, bands at 3 k-points, spin-polarised): 89 s on 16 vCPUs (AMD EPYC).", "Together these used 17 vCPU-hours."]}}